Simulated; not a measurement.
{"formula": "Tl3AsO4", "space_group": "P6_3", "property": "effective masses", "method": {"name": "r²SCAN without spin–orbit coupling or phonons, as the bare bands' conductivity masses, averaged over each edge's carriers at 300 K", "program": "The DFT code and BoltzTraP2 26.3.1", "known_error": "In our tests against HSE06 with spin–orbit coupling, r²SCAN's mean masses were 8% off for the electrons of 12 semiconductors and 13% off for the holes of nine, which were mostly too light."}, "notes": ["A carrier's mass is the harmonic mean over directions.", "The distance to the next band is the least at one k-point, among the states within 0.1 eV of the edge.", "Spin–orbit coupling on its heavy atoms can change the masses markedly.", "Coordinates of k are in the reciprocal axes of the conventional cell.", "The remaining notes are on the crystal's structure and ground state.", "The gap in r²SCAN is typically 20 to 30% too narrow, by our tests."], "structure": {"cell": {"a": 8.737, "c": 5.206}, "sites": [["Tl", "6c", 0.089, 0.3623, 0], ["As", "2b", "1/3", "2/3", 0.4849], ["O", "2b", "1/3", "2/3", 0.1552], ["O", "6c", 0.1249, 0.5253, 0.5853]], "relaxed_in": "r²SCAN", "starting_structure": "a calculated one from the Materials Project"}, "values": {"electron_mass_mₑ": 0.41, "electron_masses_by_direction_mₑ": {"in the ab plane": 0.38, "along c": 0.48}, "electron_density_of_states_mass_mₑ": 0.41, "effective_density_of_conduction_states_at_300_K_per_cm3": 6.5e+18, "conduction_bottom_at": "Γ", "distance_to_the_next_conduction_band_eV": 0.66, "hole_mass_mₑ": 1.8, "hole_masses_by_direction_mₑ": {"in the ab plane": 2.4, "along c": 1.2}, "hole_density_of_states_mass_mₑ": 5.0, "effective_density_of_valence_states_at_300_K_per_cm3": 2.8e+20, "valence_top_at": "near k = (0.33, 0.07, 0)", "distance_to_the_next_valence_band_eV": 0.02}, "ground_state": {"method": "r²SCAN", "program": "dft", "energy_above_hull_meV_per_atom": 0, "magnetic_order": "none"}, "run_times": {"this_property": ["r²SCAN single point with band energies, 2 runs (16 atoms, 45 k-points): 12 s (bands at 1 k-point) and 21 s (bands at 25 k-points) on 4 vCPUs (AMD EPYC).", "r²SCAN single point with band energies, 5 runs (16 atoms, 45 k-points): from 20 s (bands at 169 k-points) to 36 s (bands at 320 k-points) on 16 vCPUs (AMD EPYC), summing to 2.4 min.", "BoltzTraP2, band interpolation and Boltzmann transport (16 atoms, 5 bands, 520 irreducible k-points): 16 s on 4 vCPUs (AMD EPYC).", "Together these used 41 vCPU-minutes."]}}